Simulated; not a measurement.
{"formula": "PrMg2Ni9", "space_group": "R-3m", "property": "Bader charges", "method": {"name": "r²SCAN, with Bader's analysis of the density", "program": "our DFT code", "known_error": "In our tests on ten compounds of lanthanides with 4f in the core, our DFT code's charge on the lanthanide was 0.03 to 0.08 e higher than VASP's, and no other element's differed by more."}, "notes": ["Sites are numbered by element in the order of the structure's list, and are given only where an element's atoms differ by 0.05 e or more.", "A Bader charge is not an oxidation state: in a salt it's usually smaller, and in an alloy it also counts how the atoms share the space.", "Our own script averages the atoms' charges, and gives any maximum of the density on a bond between two like atoms of a non-metal or metalloid to those atoms.", "Electrons between the atoms, as in an electride, count as an atom's unless the density has a maximum there.", "The remaining notes are on the crystal's structure and ground state.", "Pr is calculated as trivalent, with its 4f electrons held in the core, so their moment and levels are left out. Its PAW file is pslibrary's, regenerated with an added f projector that was set by agreement with VASP."], "caution": "The crystal's structure or ground state is in some doubt; see the notes after the results.", "values": {"mean_charges_e": {"Pr": 1.48, "Mg": 1.59, "Ni": -0.52}, "charges_of_unlike_sites_e": {"Ni1": -0.72, "Ni2": -0.28, "Ni3": -0.56}, "mean_basin_volumes_Å3": {"Pr": 17.6, "Mg": 5.8, "Ni": 14.5}}, "structure": {"cell": {"a": 4.863, "c": 23.447}, "sites": [["Pr", "3a", 0, 0, 0], ["Mg", "6c", 0, 0, 0.1448], ["Ni", "3b", 0, 0, 0.5], ["Ni", "6c", 0, 0, 0.3337], ["Ni", "18h", 0.1653, 0.8347, 0.2483]], "relaxed_in": "r²SCAN", "starting_structure": "a calculated one from the Materials Project"}, "ground_state": {"method": "r²SCAN", "program": "our DFT code", "energy_above_hull_meV_per_atom": 4, "magnetic_order_without_4f_moments": "ferromagnetic"}, "notes_on_the_results": {"notes": ["The remaining notes are on the crystal's structure and ground state.", "DFT often gives a metal weak moments, outside its 4f shells, that the real one lacks, so this one's may not be real."]}, "run_times": {"this_property": ["Our DFT code, r²SCAN single point with Bader charges (12 atoms, 784 k-points, spin-polarised): 42 s on 16 vCPUs (AMD EPYC)."]}}